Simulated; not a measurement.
{"formula": "ThSe2", "space_group": "Pnma", "property": "orbital make-up of the electronic states", "method": {"name": "r²SCAN+rVV10, with Löwdin's projections of the states", "program": "our DFT code", "known_error": "In our tests on 61 crystals, our DFT code and VASP agreed within 0.05 eV on a centre and 1 point on a share nine times in ten, but another choice of orbitals often changes a share by 10 to 60% of itself, and typically moves a centre by 0.1 eV, or by 0.3 for an early metal's d and 0.7 for a metal's p."}, "notes": ["Our DFT code projects the states on free atoms' orbitals, made orthogonal by Löwdin's method, and our own script averages over energy, so counts and shares are approximate.", "A shell's centre is the mean energy of the middle 80% of its filled states, over all its element's atoms, and its marks are the means around their 10% and 90% points. Its count includes its share of the bonds, so a formally empty shell has one too.", "Energies are from the valence-band top, and states are counted down to −12 eV, or −17 for Th 6d and Se 4p. A shell may have gaps between its marks, so its centre is a mean and needn't be a level. Weight in a distant band can pull a mark far out, and the centre too.", "The shares of the highest filled and the lowest empty state are means over any states that are degenerate with them. Those within 0.3 eV can differ, since a flatter band nearby can outweigh that state.", "In reality the 5f states of Th are much changed by spin–orbit coupling and by correlation, which are left out, so their figures are only a rough guide.", "The rest of the states lies in shells that aren't named, such as most elements' outer s, or in no orbital, as between the atoms. Most metals' empty p shells aren't projected on, so their neighbours' counts and shares take in part of that weight.", "The d shell of Th is wide enough to take in part of the neighbours' states, so its weight in the filled states can be too high.", "The f shell of Th is empty in the free atom, so its count is mixed in from other states, and its weight in the filled states depends much on the projection.", "r²SCAN puts the empty f levels of Th too low, so their share of the lowest empty states can be too high.", "These states are calculated without spin–orbit coupling, which would split Se 4p, Th 5f and Th 6d.", "The remaining notes are on the crystal's structure and ground state.", "With spin–orbit coupling a gap in r²SCAN+rVV10 is usually too narrow, so it needn't be nearer the real one than the gap without."], "caution": "The crystal's structure or ground state is in some doubt; see the notes after the results.", "structure": {"cell": {"a": 7.599, "b": 4.428, "c": 9.077}, "sites": [["Th", "4c", 0.2518, 0.25, 0.1213], ["Se", "4c", 0.0289, 0.25, 0.8357], ["Se", "4c", 0.1405, 0.25, 0.4298]], "relaxed_in": "r²SCAN+rVV10", "starting_structure": "a measured one from the Crystallography Open Database"}, "values": {"filled_shells": {"Th 6d": {"electrons_per_atom": 2.3, "centre_eV": null, "lower_mark_eV": null, "upper_mark_eV": -1.4}, "Th 5f": {"electrons_per_atom": 0.6, "centre_eV": -1.86, "lower_mark_eV": -3.6, "upper_mark_eV": -0.7}, "Se 4p": {"electrons_per_atom": 4.5, "centre_eV": -2.59, "lower_mark_eV": -4.4, "upper_mark_eV": -0.9}}, "shares_within_0.3_eV_of_the_valence_band_top_percent": {"Se 4p": 86, "Th 5f": 7, "Th 6d": 5, "the rest": 3}, "shares_within_0.3_eV_of_the_conduction_band_bottom_percent": {"Th 6d": 58, "Th 5f": 26, "Se 4p": 5, "the rest": 11}, "shares_of_the_highest_filled_state_percent": {"Se 4p": 94, "Th 5f": 2, "Th 6d": 2, "the rest": 2}, "shares_of_the_lowest_empty_state_percent": {"Th 6d": 61, "Th 5f": 18, "Se 4p": 8, "the rest": 13}}, "ground_state": {"method": "r²SCAN+rVV10", "program": "our DFT code", "energy_above_hull_meV_per_atom": 0, "magnetic_order": "none"}, "notes_on_the_results": {"notes": ["Part of Th 6d lies far down, among the s bands, which pull its lower mark down to −12.1 eV, and can pull its centre too, which comes out at −4.00 eV, so neither is given as a value.", "The remaining notes are on the crystal's structure and ground state.", "At its size, the gap in r²SCAN+rVV10 is typically 20 to 40% too narrow, by our tests, and can be under half the real one."]}, "run_times": {"this_property": ["Our DFT code, r²SCAN+rVV10 single point with density of states (12 atoms, 112 k-points, 624-point k-mesh for the density of states): 36 s on 16 vCPUs (AMD EPYC)."]}}